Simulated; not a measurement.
{"formula": "InAlP2", "space_group": "I-42d", "property": "self-trapping of a carrier as a small polaron", "of": {"carrier": "hole"}, "method": {"name": "r²SCAN supercell at one k-point, searched from several distortions in PBEsol, with the carrier's self-interaction avoided by taking its energy from an orbital of the distorted, neutral cell and its forces from a run with a twentieth of it", "program": "VASP 6.6.1, with our DFT code for the permittivities", "known_error": "In 34 cases in oxides and halides, of which only three were free holes, it agreed with measurement on whether a carrier traps itself."}, "notes": ["A starting distortion around a single atom was calculated for P and In, and for no other element.", "The remaining notes are on the crystal's structure and ground state.", "The gap in r²SCAN is typically 20 to 30% too narrow, by our tests."], "values": {"trapping_energy_eV": 0.0}, "structure": {"cell": {"a": 5.691, "c": 11.327}, "sites": [["In", "4a", 0, 0, 0], ["Al", "4b", 0, 0, 0.5], ["P", "8d", 0.2773, 0.25, 0.125]], "relaxed_in": "r²SCAN", "starting_structure": "a calculated one from the Alexandria database"}, "ground_state": {"method": "r²SCAN", "program": "our DFT code", "energy_above_hull_meV_per_atom": 0, "magnetic_order": "none"}, "notes_on_the_results": {"notes": ["The supercell has 48 atoms, and its images lie 10.6 Å apart. In that cell, at one mean-value k-point, away from Γ, VASP relaxed two starting distortions with PBEsol, in which none bound the hole, and then the likeliest of them with r²SCAN. In r²SCAN, at that k-point, the undistorted cell's highest filled orbital is 81% on P and 14% on In, counting only what lies within spheres about the atoms.", "No self-trapped hole was found. From the likeliest starting structure it spread too far to count as localised in both functionals, even when the forces that it exerts on the atoms were artificially increased. So the trapping energy is given as 0. A large polaron, wider than the cell, isn't ruled out."]}, "run_times": {"this_property": ["Our DFT code, r²SCAN single point (8 atoms, 75 k-points): 5 s on 4 vCPUs (AMD EPYC).", "Our DFT code, r²SCAN DFPT Γ-point phonons, permittivity and Born charges with their ground state (8 atoms, 75 k-points, 7×7×7 k-mesh for the density and further k-points of its own for the field's response): 26 s on 16 vCPUs (AMD EPYC).", "pydefect, finite-size charge corrections: 2 s on 4 vCPUs (AMD EPYC)."]}}